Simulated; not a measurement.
{"formula": "Ta4FeNi", "space_group": "I422", "property": "optical response and colour of a metal", "method": {"name": "r²SCAN", "program": "dft", "known_error": "In our tests on 21 metals, its reflectance near 633 nm missed the measured one by 4 percentage points in the median, but by 19 to 28 in copper, TiN and AuAl₂, and in an earlier test by 38 in VN."}, "notes": ["The spectrum is that of independent particles, without local fields or spin–orbit coupling. The free electrons' damping isn't calculated, but taken as 0.1 eV. The transitions between bands are smeared by 0.1 eV, and their lifetimes, which would smooth peaks and dips, are left out.", "A reflectance is a flat surface's at normal incidence, and the colour is that of its mirror reflection in daylight. They and ε are means over polarisations. The film is free-standing and has that mean ε, and the sunlight is AM1.5G. The sphere is far smaller than the wavelength, and a value for a range is a mean over photon energy.", "The lowest plasmon is taken as the first energy at which ε₁ rises through zero with an ε₂ under 2, or under 5 if that zero is sharp. The strongest peak of energy loss can lie far higher. Over 8 eV ε₁ often grazes zero, so the plasmon can be many eV wide, and another zero could have counted. Its energy hasn't been tested against measurement.", "The remaining notes are on the crystal's structure and ground state.", "r²SCAN puts the magnetic metals Cr, Fe and Co too low in energy beside many of their compounds, so one that has been made can seem unstable, most of all where that element is among its competing phases."], "values": {"unscreened_plasma_energy_of_free_electrons_eV": 3.28, "polarisation_of_plasmon_and_onset": "none, as they are those of the mean ε", "lowest_plasmon_eV": 20.72, "interband_onset_eV": null, "reflectance_percent": {"450 nm": 58, "550 nm": 59, "633 nm": 59, "650 nm": 59}, "permittivity_at_633_nm": {"ε1": 0.63, "ε2": 29}, "interband_ε2": {"0.5 eV": 105, "0.75 eV": 68, "1 eV": 46, "1.25 eV": 44, "1.5 eV": 34, "2 eV": 29, "3 eV": 20, "5 eV": 12}, "colour_CIELAB": {"L*": 81, "a*": 0, "b*": 1, "C*": 1}, "sunlight_absorbed_by_an_opaque_piece_percent": 37, "daylight_through_a_10_nm_film_percent": 16, "width_of_hyperbolic_range_eV": 0.0, "absorption_of_a_small_sphere_in_water_um2_per_um3": {"400 to 700 nm": 11, "700 to 1350 nm": 3.8}, "mean_interband_ε2_from_800_to_2500_nm": 55}, "structure": {"cell": {"a": 6.101, "c": 4.968}, "sites": [["Ta", "8j", 0.1613, 0.6613, 0.25], ["Fe", "2a", 0, 0, 0], ["Ni", "2b", 0, 0, 0.5]], "relaxed_in": "r²SCAN", "starting_structure": "a guess, made by putting other elements into another crystal's structure, and relaxing or resizing it with learned potentials"}, "ground_state": {"method": "r²SCAN", "program": "dft", "energy_above_hull_meV_per_atom": 39, "magnetic_order": "none"}, "notes_on_the_results": {"notes": ["The free electrons' plasma energy is 3.28 eV (3.2 across c and 3.4 along c). The mean ε₁ first rises through zero at 1.10 eV, but with an ε₂ of 44 that is too damped to count as a plasmon. The lowest zero that is sharp, or has little loss, is the plasmon at 20.72 eV.", "The mean ε₂ of the transitions between bands is already over 1 at 0.3 eV, the lowest energy that is looked at, so no onset is given. A clear window, in which it stays under 1 just above the plasmon, is looked for only where the plasmon lies under 5 eV.", "At 633 nm, by axis, ε is 1.5 + 31i across c and −1.2 + 24i along c. Depending on the polarisation, it reflects 60% across c and 57% along c, a contrast of 3 points.", "The absorption of a small sphere of it in water has no strong, clear peak between 0.5 and 5 eV, but rises to 42 μm² per μm³ by 5 eV. The sphere's plasmon needs ε₁ near −3.5 and a small ε₂.", "From 1.61 eV to 2.04 eV, ε₁ is negative for one polarisation and positive for another, and that is the widest of several such stretches. But to count as hyperbolic it has to be larger in size than ε₂ in both, and no such range is 0.05 eV wide. Within that stretch it comes nearest at 1.68 eV, where ε is 1.9 + 32i across c and −1.8 + 30i along c."]}, "run_times": {"this_property": ["r²SCAN single point with independent-particle optics (6 atoms, 9×9×9 k-mesh, 59 empty bands, k·p interpolation between the k-points): 5.4 min on 4 vCPUs (AMD EPYC)."]}}